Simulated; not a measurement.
{"formula": "MgSiAs2", "space_group": "I-42d", "property": "point defect", "of": {"defect": "As vacancy"}, "method": {"name": "HSE06 supercell at one k-point, with the atoms held where r²SCAN left them after a search in PBEsol, and corrected for its size", "program": "VASP 6.6.1, with our DFT code for the band gap and the permittivities, and pydefect 0.10.1 for the correction", "known_error": "Seven anion vacancies' levels were 0.5 eV from measured ones on average."}, "notes": ["Charges from +3 to −3 were calculated, in a supercell of 48 atoms whose images lie 10.8 Å apart. There, at one k-point, VASP relaxed 19 defect structures with PBEsol, and then, with r²SCAN, the best at each charge that the defect held. A relaxation stops, often at its first step in the second functional, once it is predicted to gain under 4 meV more in the first or 8 meV in the second, and that gain is counted. One that runs out of steps may have up to 50 meV left. The size correction (after Kumagai and Oba) uses a static permittivity of 10.7 to 11.0 by axis.", "VASP then ran HSE06 on six of the defect's structures and on the perfect cell, with the atoms held. Those are the states that were stable in r²SCAN or might become so, and the hybrid hasn't tested any other charge. The valence-band top is the perfect cell's highest level, moved by r²SCAN's step from its k-point to the true top, and the gap of 1.8 eV is HSE06's by our DFT code.", "The remaining notes are on the crystal's structure and ground state.", "The gap in r²SCAN is typically 20 to 30% too narrow, by our tests."], "caution": "Some of these results are doubtful; see the notes after them.", "values": {"host_band_gap_eV": 1.81, "stable_charges": [3, 2, 1, 0, -1], "transition_levels": [{"charges": "+3/+2", "above_valence_band_eV": 0.15, "below_conduction_band_eV": 1.65}, {"charges": "+2/+1", "above_valence_band_eV": 0.18, "below_conduction_band_eV": 1.63}, {"charges": "+1/0", "above_valence_band_eV": 0.73, "below_conduction_band_eV": 1.08}, {"charges": "0/-1", "above_valence_band_eV": 1.01, "below_conduction_band_eV": 0.79}]}, "structure": {"cell": {"a": 5.917, "c": 10.686}, "sites": [["Mg", "4a", 0, 0, 0], ["Si", "4b", 0, 0, 0.5], ["As", "8d", 0.2865, 0.25, 0.125]], "relaxed_in": "r²SCAN", "starting_structure": "a calculated one from the Materials Project"}, "ground_state": {"method": "r²SCAN", "program": "our DFT code", "energy_above_hull_meV_per_atom": 0, "magnetic_order": "none"}, "notes_on_the_results": {"notes": ["As the Fermi level rises through the gap, the defect's charge goes from +3 to +2, then +1, then 0, then −1. (+3/+2) lies 0.15 eV above the valence-band top and 1.65 eV below the conduction-band bottom. (+2/+1) lies 0.18 eV above the valence-band top and 1.63 eV below the conduction-band bottom. (+1/0) lies 0.73 eV above the valence-band top and 1.08 eV below the conduction-band bottom. (0/−1) lies 1.01 eV above the valence-band top and 0.79 eV below the conduction-band bottom.", "Counting from the valence-band top, the study from r²SCAN's energies, in the same gap, has (+3/+2) at 0.04 eV; (+2/+1) at 0.08 eV; (+1/0) at 0.68 eV; (0/−1) at 1.01 eV.", "At a charge of +3, its 2 nearest Si (at first 2.36 Å away) move about 0.6 Å outwards, and its 2 nearest Mg (at first 2.62 Å away) move about 0.35 Å outwards. At a charge of +2, with one unpaired electron and 44% of the atoms' spin on one Si, its 2 nearest Si (at first 2.36 Å away) move by 0.1 to 0.6 Å outwards, and its 2 nearest Mg (at first 2.62 Å away) move about 0.2 Å outwards. At a charge of +1, its 2 nearest Si (at first 2.36 Å away) move about 0.05 Å inwards, and its 2 nearest Mg (at first 2.62 Å away) move about 0.05 Å inwards. At a charge of 0, with one unpaired electron and 66% of the atoms' spin on two Si and two As, its 2 nearest Si (at first 2.36 Å away) move about 0.1 Å inwards, and its 2 nearest Mg (at first 2.62 Å away) move about 0.35 Å inwards. At a charge of −1, its 2 nearest Si (at first 2.36 Å away) move about 0.15 Å inwards, and its 2 nearest Mg (at first 2.62 Å away) move by 0.3 to 0.8 Å inwards.", "So near the valence-band top, and at so high a charge, (+3/+2) and (+2/+1) may not lie in the gap at all, given the error of the correction for the cell's size.", "The charge +2 is stable by only 0.01 eV, which is within this method's error, so it may not be stable at all."]}, "run_times": {"this_property": ["Our DFT code, r²SCAN single point (8 atoms, 75 k-points): 7 s on 4 vCPUs (Intel Xeon).", "Our DFT code, HSE06 single point with band energies (8 atoms, 75 k-points, bands at 3 k-points): 53 s on 16 vCPUs (Intel Xeon).", "Our DFT code, r²SCAN single point with band energies (8 atoms, 5×5×5 k-mesh, bands at 4 k-points): 11 s on 4 vCPUs (Intel Xeon).", "Our DFT code, r²SCAN DFPT Γ-point phonons, permittivity and Born charges with their ground state (8 atoms, 75 k-points, 144-point k-mesh for the field's response in a reduced basis): 3.8 min on 16 vCPUs (Intel Xeon).", "pydefect, finite-size charge corrections, 27 runs: 2 to 4 s each on 4 vCPUs, summing to 67 s.", "Its runs, timed or not, include those on the perfect crystal, and the semilocal search for the defect's structures."]}}